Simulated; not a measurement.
{"formula": "GaSe", "space_group": "C2/m", "property": "one free layer's structure and bands, and the energy to peel it off the crystal", "method": {"name": "r²SCAN+rVV10, with HSE06 for the gap that is marked so", "program": "dft", "known_error": "In our tests its exfoliation energies lay within the wide scatter of measurements for three crystals and 35% under the one measurement for a fourth, the gaps of 11 monolayers were on average a fifth narrower than tunnelling spectra give on a substrate (which itself narrows them), and the ionisation energies of three dichalcogenides were within 0.15 eV of the usual values on a substrate, so that with the narrow gaps their affinities came out 0.4 to 0.6 eV too large, while wide-gap BN's ionisation energy was 1.5 eV too small. Those tests were all without HSE06."}, "notes": ["Energies are for each Å² that the layer has in the crystal.", "Here k is in the reciprocal vectors of the layer's cell.", "The layer's values leave out spin–orbit coupling.", "The shortest contact between the crystal's layers is Se–Se.", "The layer was relaxed with about 14 Å of vacuum between its images, keeping its symmetry, and wasn't tested for distortions or unstable vibrations. Its cell is converged to about 0.3% by its stress, with any steps made between relaxations in fixed cells.", "The space group and the ground state are the bulk crystal's, as are the sizes of the errors in the later notes, though their warnings about the method hold for the layer too."], "caution": "Some of these results are doubtful; see the notes after them.", "structure": {"free_layer": {"layer_group_in_its_standard_setting": "c2/m11", "cell": {"a": 3.756, "b": 5.244, "gamma": 110.98}, "columns": ["element", "x", "y", "height_Å"], "atoms": [["Ga", 0.1196, 0.2391, -0.3], ["Ga", 0.8804, 0.7609, 0.3], ["Se", 0.7129, 0.4257, -1.6], ["Se", 0.2871, 0.5743, 1.6]], "relaxed_in": "r²SCAN+rVV10"}, "bulk_crystal": {"cell": {"a": 10.127, "b": 3.778, "c": 5.438, "beta": 106.09}, "sites": [["Ga", "4i", 0.1099, 0, 0.4491], ["Se", "4i", 0.3323, 0, 0.7948]], "relaxed_in": "r²SCAN+rVV10", "starting_structure": "a calculated one from the Alexandria database"}}, "values": {"exfoliation_energy_meV_per_Å2": 15.0, "exfoliation_energy_meV_per_atom": 72, "layer_band_gap_eV": 2.06, "layer_gap_is_direct": false, "layer_least_direct_gap_eV": 2.6, "layer_valence_top_at": "a point near k = (0.05, 0.48)", "layer_conduction_bottom_at": "Γ", "layer_band_gap_hse06_eV": 2.46, "layer_ionisation_energy_eV": 5.54, "layer_electron_affinity_eV": 3.48, "layer_magnetic_order": "none", "layer_thickness_between_outermost_nuclei_Å": 3.2, "layer_strain_when_freed_percent": {"least": -3.3, "greatest": -0.6}, "layer_spacing_in_the_crystal_Å": 5.22, "shortest_contact_between_layers_Å": 3.51}, "ground_state": {"method": "r²SCAN+rVV10", "program": "dft", "energy_above_hull_meV_per_atom": 78, "magnetic_order": "none"}, "notes_on_the_results": {"notes": ["Where the edges lie is less sure than the gap, since other valleys may come close.", "In HSE06, by the DFT code, at the same positions and without spin–orbit coupling, the layer's gap is 2.46 eV, indirect by 0.57 eV. The crystal's gap in HSE06 is 1.47 eV.", "The remaining notes are on the crystal's structure and ground state.", "The crystal lies 78 meV per atom above another structure of this formula, a measured one (COD 2105478) in space group P-6m2.", "At its size, the gap in r²SCAN+rVV10 is typically 20 to 40% too narrow, by our tests, and can be under half the real one."]}, "run_times": {"this_property": ["r²SCAN+rVV10 single point, 8 runs (4 atoms): from 8 s to 12 s (both of those: 6×6×6 k-mesh) on 4 vCPUs (AMD EPYC), summing to 77 s.", "r²SCAN+rVV10 relaxation in a fixed cell, 5 runs (4 atoms, 36 k-points, cell with vacuum): from 12 s to 13 s (both of those: 4 steps) on 4 vCPUs (AMD EPYC), summing to 63 s.", "r²SCAN+rVV10 single point with band energies, 3 runs (4 atoms, 36 k-points, cell with vacuum): from 13 s (bands at 46 k-points) to 17 s (bands at 60 k-points) on 4 vCPUs (AMD EPYC), summing to 44 s.", "HSE06 single point with band energies, 2 runs (4 atoms): 18 s (36 k-points, bands at 5 k-points, cell with vacuum) and 18 s (240 k-points, bands at 3 k-points) on 16 vCPUs (AMD EPYC).", "Together these used 22 vCPU-minutes."]}}